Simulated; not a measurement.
{"material": "amorphous SiO₂/largely crystalline HfO₂ with an oxide layer of 75% Li and 25% Dy", "family": "dipole layers between amorphous silica and largely crystalline hafnia", "design": {"dopant": "Li", "codopant": "Dy", "share": 25}, "added_cations_1e14_per_cm2": {"Dy": 1.81, "Li": 5.44}, "method": "Learned potentials made this structure. NEP89 quenched the two films, and PET-MAD relaxed them, and then, with every mass set to 25 u, melted the middle of the stack at 5000 K, held it at 3200 K for 4.5 ps, cooled it to 1400 K in 9 ps and then to 100 K, and relaxed it. r²SCAN in our DFT code at 500 eV (PAW, Γ point, dipole correction) then relaxed it for up to 12 steps, towards 0.12 eV/Å. Atoms tagged 0 stayed where the potentials put them, and those tagged 2 moved as one body. The undoped stacks' and crystalline oxides' values were calculated beforehand in our DFT code, with the same PAW files. A threshold shift is the vacuum step of a blank, which is the same stack with a layer of HfO₂, less this stack's. The learned potential is poor for open 4f shells, so it melted Y in place of Dy, and only the DFT relaxation tells the two apart. There Dy is trivalent, with its 4f electrons held in the core, so their levels are left out of the gap.", "check_against_measurements": "This method missed its check: for six elements, differences between mean shifts were 0.32 V off, where 0.25 was allowed and predicting no change gives 0.44. That supports a large change's direction, and not its size. The other quantities are unchecked. Measured with Dy alone, in other stacks: about −0.25 V from a 1 nm cap, of which an unknown share reached the interface (Van Elshocht et al., Journal of Vacuum Science and Technology B 27, 209, 2009). No measured shift was compared for Li.", "limits": "There is no silicon channel, gate metal or fixed charge, and the layer was put at the interface by hand. The potentials have no explicit long-range electrostatics. PET-MAD's energies favour large dipoles more than r²SCAN's do, so it probably exaggerates differences between layers. The slab's free faces can set its gap. The melt's height is fixed by an assumed volume for each oxide, which the added thickness mostly repeats.", "note": "This is one small glass. Its step scatters from glass to glass by 0.6 to 1.2 V, depending on the layer, so only the mean of many is a prediction. A state's shares are as our DFT code divides it among the atoms, and another division would give other shares.", "caution": "Some of these results are doubtful; see the notes after them.", "zero_of_the_shifts": "The blank only adds HfO₂ to HfO₂, which should shift nothing, yet its vacuum step lies 0.26 ± 0.05 V from that of the stack with no layer, for an unknown cause. So the zero of these shifts is unsure by about that much, and those from the blank were mostly more negative than the measured ones.", "threshold_shift_of_all_cells_V": {"mean": -0.707, "standard_error": 0.075, "cells": 128, "mean_from_the_stack_with_no_layer": -0.443}, "r2SCAN": {"vacuum_step_hafnia_less_silica_eV": -2.135, "slab_gap_eV": 3.487, "highest_filled_state_shares": {"O": 0.92, "Si": 0.05, "Hf": 0.01, "Li": 0.02, "Dy": 0.0}, "lowest_empty_state_shares": {"O": 0.39, "Si": 0.0, "Hf": 0.61, "Li": 0.0, "Dy": 0.0}, "threshold_shift_V": 0.211, "largest_force_left_eV_per_angstrom": 0.086, "dopants": {"Dy": {"effective_coordination_number": 4.49, "oxygen_bond_angstrom": 2.213, "share_of_its_oxygens_on_Si": 0.75, "share_of_its_oxygens_on_Hf": 0.25}, "Li": {"effective_coordination_number": 2.97, "oxygen_bond_angstrom": 1.955, "share_of_its_oxygens_on_Si": 0.4, "share_of_its_oxygens_on_Hf": 0.67}}, "Si_O_Si_bridges": 42, "oxygens_on_one_Si": 12, "O_O_bonds": 0}, "structure_from_the_learned_potentials": {"cell_angstrom": [10.5, 10.5, 28.0], "elements": "O O O O O Si O Si O O O O Si O Si O Si O Si O O O O Si O Si Si Si O Si O O O Si O Si Si O Si Si O O Si O O Si O Si O O O O O O O Si Si O O O O Si O O O O O O Si O O Si O O O O Hf O Hf Hf Hf Hf O O O O O O O Hf O O O O O O Hf O Hf Hf O O O O O O Hf O O O O Hf O Hf O O O Hf O Hf O O O O Hf O O O O O Hf Hf Hf O O Hf Hf O O Hf O Hf Hf Hf O O O Li Li Li O Li Dy Li Dy O O Li", "tags": "11101000101010011001111111101001000111111101001000110011101000000100001011211122222121222121112122121111212211212121222222112212221211111211211211111111111111", "positions_angstrom": [[3.524, 2.148, 9.791], [2.482, 8.007, 10.172], [4.117, 6.031, 11.935], [7.817, 4.798, 8.086], [7.988, 2.176, 10.992], [1.522, 1.25, 6.335], [5.402, 3.393, 7.829], [4.64, 0.647, 6.466], [5.402, 7.845, 15.647], [2.52, 8.545, 5.515], [4.089, 4.794, 9.824], [1.077, 5.396, 6.815], [4.236, 0.707, 9.476], [9.558, 6.74, 8.047], [8.636, 4.002, 6.929], [9.438, 0.997, 9.301], [1.283, 7.303, 11.021], [3.071, 0.876, 6.221], [10.462, 2.067, 8.688], [1.401, 7.559, 12.64], [10.361, 7.841, 10.489], [7.896, 7.058, 9.862], [2.309, 1.216, 11.965], [8.24, 3.751, 11.389], [9.835, 0.672, 12.081], [8.757, 8.1, 10.893], [5.45, 7.81, 14.043], [1.106, 8.886, 6.232], [6.791, 4.492, 11.848], [4.436, 5.568, 5.834], [0.708, 10.421, 5.772], [0.852, 2.622, 9.999], [4.964, 9.688, 5.832], [10.241, 6.297, 6.627], [1.336, 2.779, 5.729], [2.318, 8.178, 13.843], [3.122, 5.132, 11.144], [5.062, 0.225, 10.749], [2.267, 2.376, 10.81], [8.862, 0.725, 10.808], [1.63, 5.743, 10.763], [8.951, 4.723, 10.26], [2.011, 4.146, 6.362], [8.28, 9.676, 10.659], [1.316, 8.785, 7.859], [4.153, 4.334, 8.313], [7.156, 3.984, 14.371], [5.995, 3.208, 6.304], [0.04, 7.7, 5.849], [4.352, 5.691, 7.454], [9.183, 3.74, 12.738], [8.602, 7.611, 12.376], [7.597, 3.036, 6.199], [9.241, 5.176, 5.96], [2.938, 10.266, 9.264], [8.761, 3.742, 14.33], [6.145, 4.807, 13.362], [9.753, 3.099, 7.67], [6.181, 6.419, 13.609], [5.626, 4.54, 5.44], [3.855, 8.33, 7.754], [4.02, 8.399, 6.124], [4.667, 7.1, 5.388], [5.421, 1.825, 5.7], [1.115, 1.322, 7.88], [6.176, 9.18, 13.583], [2.792, 3.655, 7.715], [5.012, 0.698, 8.05], [2.661, 8.774, 8.776], [3.067, 4.83, 5.32], [2.646, 3.675, 11.725], [8.626, 5.834, 9.015], [0.164, 7.876, 17.643], [8.183, 2.687, 17.957], [2.249, 2.104, 22.679], [4.007, 6.016, 17.162], [4.026, 9.984, 18.52], [5.806, 0.483, 19.053], [7.499, 8.502, 22.252], [2.247, 5.916, 21.157], [0.498, 8.503, 22.255], [0.499, 3.251, 22.254], [7.499, 7.029, 20.864], [5.669, 3.309, 18.51], [0.498, 9.753, 20.67], [9.271, 0.097, 18.841], [0.499, 1.78, 20.864], [5.75, 7.357, 22.678], [0.499, 4.503, 20.672], [5.936, 6.946, 17.311], [9.246, 9.796, 22.625], [5.499, 8.607, 18.347], [2.187, 5.747, 19.016], [9.234, 2.287, 14.996], [9.248, 2.104, 22.678], [0.276, 2.859, 17.326], [3.999, 8.502, 22.255], [7.498, 1.779, 20.864], [3.86, 2.757, 14.731], [5.748, 5.915, 21.156], [7.383, 5.525, 16.908], [2.354, 3.193, 18.743], [5.767, 5.775, 19.056], [9.063, 7.692, 15.133], [2.248, 7.355, 22.68], [2.537, 8.605, 18.219], [5.747, 0.666, 21.154], [9.248, 7.355, 22.68], [3.724, 3.267, 16.641], [7.853, 7.891, 17.715], [3.996, 4.501, 20.673], [0.63, 9.611, 18.468], [7.498, 9.752, 20.668], [2.139, 6.938, 17.166], [3.996, 9.752, 20.671], [0.558, 0.342, 16.845], [2.246, 9.797, 22.628], [2.248, 0.666, 21.155], [0.499, 7.03, 20.865], [9.248, 0.667, 21.153], [5.748, 2.106, 22.679], [5.748, 4.547, 22.63], [0.715, 5.496, 16.884], [9.286, 5.343, 18.943], [7.498, 3.251, 22.255], [3.998, 1.779, 20.865], [4.836, 1.174, 14.238], [3.998, 7.028, 20.868], [7.496, 4.502, 20.671], [2.245, 4.546, 22.631], [7.386, 4.372, 18.579], [9.249, 5.916, 21.156], [7.365, 9.669, 18.469], [9.532, 4.95, 15.056], [2.074, 7.449, 15.245], [2.18, 1.83, 17.219], [4.028, 4.387, 18.459], [9.248, 4.545, 22.628], [3.755, 0.585, 16.932], [9.238, 1.454, 16.89], [5.749, 9.797, 22.628], [0.621, 4.407, 18.597], [9.244, 6.618, 16.624], [3.998, 3.251, 22.256], [2.167, 0.519, 19.009], [4.715, 4.197, 13.76], [2.112, 9.782, 13.833], [6.126, 10.466, 15.135], [8.068, 8.582, 13.782], [5.638, 5.992, 10.844], [7.505, 0.288, 16.783], [0.568, 3.981, 15.657], [4.257, 10.323, 12.653], [6.314, 1.778, 17.777], [0.804, 0.971, 13.531], [1.891, 2.335, 15.014], [3.927, 8.118, 13.457], [9.579, 6.675, 13.631]]}, "structure_after_r2SCAN": {"cell_angstrom": [10.5, 10.5, 28.0], "elements": "O O O O O Si O Si O O O O Si O Si O Si O Si O O O O Si O Si Si Si O Si O O O Si O Si Si O Si Si O O Si O O Si O Si O O O O O O O Si Si O O O O Si O O O O O O Si O O Si O O O O Hf O Hf Hf Hf Hf O O O O O O O Hf O O O O O O Hf O Hf Hf O O O O O O Hf O O O O Hf O Hf O O O Hf O Hf O O O O Hf O O O O O Hf Hf Hf O O Hf Hf O O Hf O Hf Hf Hf O O O Li Li Li O Li Dy Li Dy O O Li", "tags": "11101000101010011001111111101001000111111101001000110011101000000100001011211122222121222121112122121111212211212121222222112212221211111211211211111111111111", "positions_angstrom": [[3.484, 2.155, 9.782], [2.442, 7.998, 10.158], [4.042, 6.088, 11.874], [7.817, 4.798, 8.086], [7.907, 2.201, 10.913], [1.522, 1.25, 6.335], [5.402, 3.393, 7.829], [4.64, 0.647, 6.466], [5.33, 7.934, 15.511], [2.52, 8.545, 5.515], [4.078, 4.785, 9.822], [1.077, 5.396, 6.815], [4.229, 0.729, 9.468], [9.558, 6.74, 8.047], [8.636, 4.002, 6.929], [9.431, 1.003, 9.289], [1.221, 7.28, 10.953], [3.071, 0.876, 6.221], [10.462, 2.067, 8.688], [1.328, 7.507, 12.577], [10.307, 7.848, 10.437], [7.854, 7.057, 9.818], [2.241, 1.255, 11.969], [8.176, 3.767, 11.321], [9.712, 0.696, 12.063], [8.701, 8.118, 10.829], [5.389, 7.884, 13.912], [1.106, 8.886, 6.232], [6.73, 4.531, 11.758], [4.436, 5.568, 5.834], [0.708, 10.421, 5.772], [0.823, 2.648, 9.997], [4.964, 9.688, 5.832], [10.241, 6.297, 6.627], [1.336, 2.779, 5.729], [2.253, 8.186, 13.733], [3.07, 5.152, 11.099], [5.072, 0.293, 10.742], [2.234, 2.399, 10.8], [8.779, 0.742, 10.76], [1.576, 5.725, 10.67], [8.952, 4.739, 10.246], [2.011, 4.146, 6.362], [8.224, 9.688, 10.581], [1.316, 8.785, 7.859], [4.153, 4.334, 8.313], [7.086, 4.065, 14.287], [5.995, 3.208, 6.304], [0.04, 7.7, 5.849], [4.352, 5.691, 7.454], [9.116, 3.765, 12.661], [8.54, 7.65, 12.317], [7.597, 3.036, 6.199], [9.241, 5.176, 5.96], [2.948, 10.256, 9.291], [8.689, 3.831, 14.237], [6.088, 4.88, 13.265], [9.753, 3.099, 7.67], [6.126, 6.494, 13.489], [5.626, 4.54, 5.44], [3.855, 8.33, 7.754], [4.02, 8.399, 6.124], [4.667, 7.1, 5.388], [5.421, 1.825, 5.7], [1.115, 1.322, 7.88], [6.105, 9.26, 13.457], [2.792, 3.655, 7.715], [5.012, 0.698, 8.05], [2.661, 8.774, 8.776], [3.067, 4.83, 5.32], [2.623, 3.7, 11.716], [8.626, 5.834, 9.015], [0.084, 7.986, 17.539], [8.084, 2.812, 17.808], [2.156, 2.22, 22.533], [3.92, 6.137, 17.045], [3.936, 10.117, 18.37], [5.709, 0.62, 18.904], [7.406, 8.618, 22.106], [2.154, 6.032, 21.011], [0.405, 8.619, 22.109], [0.406, 3.368, 22.108], [7.406, 7.145, 20.718], [5.578, 3.435, 18.361], [0.405, 9.87, 20.524], [9.18, 0.23, 18.702], [0.406, 1.897, 20.718], [5.657, 7.473, 22.532], [0.406, 4.62, 20.526], [5.847, 7.066, 17.184], [9.153, 9.912, 22.479], [5.403, 8.745, 18.185], [2.092, 5.866, 18.888], [9.154, 2.385, 14.908], [9.154, 2.22, 22.532], [0.172, 2.958, 17.22], [3.906, 8.618, 22.109], [7.404, 1.895, 20.718], [3.742, 2.847, 14.58], [5.655, 6.032, 21.01], [7.297, 5.654, 16.771], [2.266, 3.323, 18.592], [5.68, 5.894, 18.921], [9.022, 7.853, 15.04], [2.155, 7.471, 22.534], [2.445, 8.744, 18.069], [5.654, 0.782, 21.008], [9.155, 7.471, 22.534], [3.639, 3.371, 16.485], [7.761, 8.014, 17.598], [3.903, 4.618, 20.527], [0.549, 9.731, 18.323], [7.405, 9.869, 20.522], [2.052, 7.046, 17.067], [3.903, 9.868, 20.525], [0.469, 0.439, 16.694], [2.153, 9.913, 22.482], [2.155, 0.783, 21.009], [0.406, 7.146, 20.719], [9.155, 0.783, 21.007], [5.655, 2.222, 22.533], [5.655, 4.664, 22.484], [0.625, 5.605, 16.761], [9.193, 5.47, 18.808], [7.405, 3.367, 22.109], [3.906, 1.896, 20.719], [4.743, 1.273, 14.134], [3.905, 7.144, 20.722], [7.403, 4.619, 20.525], [2.152, 4.663, 22.485], [7.296, 4.496, 18.429], [9.156, 6.032, 21.009], [7.265, 9.794, 18.323], [9.449, 5.067, 14.93], [2.025, 7.481, 15.143], [2.08, 1.949, 17.077], [3.938, 4.498, 18.305], [9.155, 4.661, 22.482], [3.641, 0.692, 16.776], [9.142, 1.551, 16.78], [5.656, 9.913, 22.482], [0.525, 4.522, 18.455], [9.16, 6.749, 16.512], [3.905, 3.367, 22.11], [2.074, 0.653, 18.87], [4.662, 4.278, 13.67], [2.008, 9.779, 13.726], [6.101, 10.602, 14.974], [8.011, 8.701, 13.656], [5.557, 6.007, 10.755], [7.408, 0.394, 16.633], [0.485, 4.1, 15.528], [4.167, 10.378, 12.592], [6.212, 1.908, 17.607], [0.703, 0.961, 13.5], [1.773, 2.414, 14.906], [3.86, 8.172, 13.338], [9.542, 6.768, 13.568]]}, "notes_on_the_results": {"known_limit": "Where our DFT code holds a lanthanide's 4f shell in the core, it uses pslibrary's PAW files with an added f projector. That projector was set by agreement with VASP, so a repeat in VASP isn't wholly independent. "}, "run_times": ["melt and quench of 2 cells with the learned potential PET-MAD, 64 runs (158 atoms): 2,567 to 4,824 s each on 4 vCPUs (AMD EPYC, Intel Xeon).", "r²SCAN relaxation in our DFT code, 128 runs (158 atoms): 110 to 700 s each on 16 vCPUs (AMD EPYC, Intel Xeon).", "HSE06 single point in our DFT code, 4 runs (158 atoms): 462 to 659 s each on 16 vCPUs (AMD EPYC)."]}